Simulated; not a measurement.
{"formula": "CdSiP2", "space_group": "I-42d", "property": "Pockels effect", "method": {"name": "r²SCAN perturbation theory for χ⁽²⁾, the Raman tensors, the Born charges and the vibrations at Γ, in a clamped cell at 0 K and at low optical frequency", "program": "The DFT code, with our own scripts for combining those by Veithen, Gonze and Ghosez's formula", "known_error": "The error of these figures isn't known, since our tests against measurement counted no such run."}, "notes": ["The remaining notes are on the crystal's structure and ground state.", "The gap in r²SCAN is typically 20 to 30% too narrow, by our tests."], "caution": "Some of these results are doubtful; see the notes after them.", "structure": {"cell": {"a": 5.696, "c": 10.476}, "sites": [["Cd", "4a", 0, 0, 0], ["Si", "4b", 0, 0, 0.5], ["P", "8d", 0.2963, 0.25, 0.125]], "relaxed_in": "r²SCAN", "starting_structure": "a calculated one from the Open Quantum Materials Database"}, "values": {"largest_r_pm_per_V": null, "largest_n3r_pm_per_V": null, "largest_n3r_over_the_permittivity_along_the_field_pm_per_V": null}, "ground_state": {"method": "r²SCAN", "program": "dft", "energy_above_hull_meV_per_atom": 0, "magnetic_order": "none"}, "notes_on_the_results": {"notes": ["This run failed a check, so its figures are only in these notes, as calculated, and aren't given as values. The program's own bound on the numerical error of its third-order response, in r²SCAN, stayed over a quarter of the largest entry on the meshes that were tried.", "The electrons' response keeps r²SCAN's own gap, which is about 1.6 eV on its k-mesh, though a mesh can miss the band edges. The cell is clamped, as above its acoustic resonances, so the part that a piezoelectric strain adds is left out.", "r in pm/V, with its electrons' and its ions' parts in brackets, and x, y and z along a, b and c: r₄₁ = −3.43 (−3.33, −0.10), r₆₃ = −3.37 (−3.21, −0.16), and symmetry gives the rest.", "The largest coefficient for any polarisation of the light and direction of the field is 3.94 pm/V, for light polarised at θ = 54° from z and φ = 45° from x, and a field at θ = 56° from z and φ = 45° from x. The clamped permittivity along that field is 12.1.", "Of that coefficient, taken as positive, the electrons give +3.80 pm/V and the ions +0.14. The ions' largest parts come from the vibrations at 154 cm⁻¹ (−0.15 pm/V, with its kinetic energy 36% on Cd, 34% on P and 30% on Si), 478 cm⁻¹ (+0.11 pm/V, with 53% on Si and 47% on P) and 110 cm⁻¹ (+0.08 pm/V, with 38% on Cd, 33% on Si and 29% on P).", "The electrons' refractive index n at low frequency is 3.121 for light polarised across c and 3.068 along it. A field E changes the refractive index n by −n³rE/2.", "The product n³r reaches 118 pm/V, for about the same light and field as r.", "The ratio of n³r to the clamped permittivity along the field reaches 9.72 pm/V, for about the same light and field as r.", "The k-points, the basis and the real-space grids leave an error of up to about 188% of the largest entry of χ⁽²⁾ or of the Raman tensors. That is the program's own bound, whose part from the k-points was 2 to 25 times the true error in our tests."]}, "run_times": {"this_property": ["r²SCAN DFPT Raman tensors and χ⁽²⁾ with their ground state, 2 runs (8 atoms, 6×6×6 k-mesh for the field's response in a reduced basis): 4.4 min (4×4×4 k-mesh) and 5.6 min (6×6×6 k-mesh) on 16 vCPUs (Intel Xeon).", "r²SCAN DFPT Γ-point phonons, permittivity and Born charges with their ground state (8 atoms, 5×5×5 k-mesh, 6×6×6 k-mesh for the field's response in a reduced basis): 1.7 min on 16 vCPUs (Intel Xeon).", "Together these used 3.1 vCPU-hours."]}}